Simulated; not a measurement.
{"formula": "Ti2Rh3Ge", "space_group": "Cmmm", "property": "plasma frequency and Fermi velocity", "method": {"name": "r²SCAN", "program": "The DFT code and BoltzTraP2 26.3.1", "known_error": "In our tests on 28 metals, its plasma frequencies missed the measured ones by 13% in the median and were mostly too high, most of all in the magnets Fe and FeSn, at 1.7 and 2.6 times the measured."}, "notes": ["BoltzTraP2 interpolated the bands from 375 irreducible k-points. The sums over the Fermi surface are at 300 K, without spin–orbit coupling. The plasma frequency is Drude's, unscreened. All electrons are taken to have one mean free path λ, which isn't calculated. Correlations that make electrons heavier are left out."], "values": {"plasma_frequency_eV": 4.17, "rms_fermi_velocity_1e5_m_per_s": 3.44, "resistivity_times_mean_free_path_1e-16_ohm_m2": 10.9, "lowest_plasma_frequency_eV": 2.42, "highest_plasma_frequency_eV": 6.13, "resistivity_times_mean_free_path_along_best_axis_1e-16_ohm_m2": 5.84, "resistivity_times_mean_free_path_along_worst_axis_1e-16_ohm_m2": 26.0}, "structure": {"cell": {"a": 4.06, "b": 12.177, "c": 3.5}, "sites": [["Ti", "4i", 0, 0.3362, 0], ["Rh", "2c", 0.5, 0, 0.5], ["Rh", "4j", 0, 0.1682, 0.5], ["Ge", "2a", 0, 0, 0]], "relaxed_in": "r²SCAN", "starting_structure": "a calculated one from the Alexandria database"}, "ground_state": {"method": "r²SCAN", "program": "dft", "energy_above_hull_meV_per_atom": 97, "magnetic_order": "none"}, "notes_on_the_results": {"notes": ["The plasma frequency is 6.13 eV along c, 2.95 along a and 2.42 along b, with a root mean square of 4.17. On their own k-mesh, these sums have 0.81 states per eV and atom at the Fermi level.", "The resistivity times λ is 5.84 × 10⁻¹⁶ Ω m² along c, 15.4 along a and 26.0 along b, with a harmonic mean of 10.9."]}, "run_times": {"this_property": ["r²SCAN single point with band energies, 2 runs (6 atoms, 480 k-points): 18 s (bands at 156 k-points) and 20 s (bands at 320 k-points) on 4 vCPUs.", "r²SCAN single point with band energies (6 atoms, 480 k-points, bands at 375 k-points): 13 s on 16 vCPUs (Intel Xeon).", "BoltzTraP2, band interpolation and Boltzmann transport, 2 runs (6 atoms, 6 bands): 4 s (156 irreducible k-points) and 5 s (375 irreducible k-points) on 4 vCPUs.", "Together these used 6.6 vCPU-minutes."]}}